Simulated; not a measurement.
{"formula": "CaLa2ZnN", "space_group": "P4/mmm", "property": "Bader charges", "method": {"name": "r²SCAN+rVV10, with Bader's analysis of the density", "program": "our DFT code", "known_error": "In our tests on over 100 crystals, our DFT code's and VASP's mean charges of an element differed by 0.01 e in the median, and by about 0.3 e at most, in perchlorates, where our DFT code's match a calculation with all the electrons."}, "notes": ["A Bader charge is not an oxidation state: in a salt it's usually smaller, and in an alloy it also counts how the atoms share the space.", "Our own script averages the atoms' charges, and gives any maximum of the density on a bond between two like atoms of a non-metal or metalloid to those atoms.", "Electrons between the atoms, as in an electride, count as an atom's unless the density has a maximum there."], "values": {"mean_charges_e": {"Ca": 1.27, "La": 1.23, "Zn": -1.85, "N": -1.89}, "mean_basin_volumes_Å3": {"Ca": 15.1, "La": 26.2, "Zn": 40.2, "N": 16.1}}, "structure": {"cell": {"a": 5.071, "c": 4.814}, "sites": [["Ca", "1a", 0, 0, 0], ["La", "2e", 0, 0.5, 0.5], ["Zn", "1c", 0.5, 0.5, 0], ["N", "1b", 0, 0, 0.5]], "relaxed_in": "r²SCAN+rVV10", "starting_structure": "a calculated one from the Alexandria database"}, "ground_state": {"method": "r²SCAN+rVV10", "program": "our DFT code", "energy_above_hull_meV_per_atom": 55, "magnetic_order": "none"}, "run_times": {"this_property": ["Our DFT code, r²SCAN+rVV10 single point with Bader charges (5 atoms, 686 k-points): 15 s on 4 vCPUs (AMD EPYC)."]}}